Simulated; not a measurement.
{"formula": "HgCdO2", "space_group": "R-3m", "property": "phonon spectrum", "method": {"name": "harmonic phonons by finite displacements in r²SCAN", "program": "Our DFT code for the forces and phonopy 4.13 for the interpolation, with our own scripts for the force constants and sums", "known_error": "In our tests of r²SCAN, 11 of 136 crystals with a measured structure had an imaginary mode, and in 7 crystals whose lowest mode was at 20i to 73i cm⁻¹, VASP's lay within 9 cm⁻¹ of it."}, "notes": ["The force constants are from frozen waves at 8 distinct wavevectors, on a superlattice that is at least 13 Å across.", "The LO–TO splitting is from Born charges and ε∞ found by perturbation theory in our DFT code with r²SCAN.", "The optical frequencies at Γ are without the shift of the longitudinal modes.", "The zone's boundary is listed only where a wave doubles the cell.", "The dispersion's lines are in the reciprocal axes of the conventional cell, and run from Γ up to the wave that doubles the primitive cell. A point with * is interpolated, which is least sure for the lowest branches, and can make a real mode imaginary. At ζ = 0 the longitudinal modes have their shift for that direction. A mode with * that lies below the lowest calculated one may be the interpolation's own error.", "A negative frequency is an imaginary one.", "Wavevectors q are in the reciprocal axes of the conventional cell.", "The values leave out spin–orbit coupling.", "The remaining notes are on the crystal's structure and ground state.", "The gap of an oxide of Zn, Cd, In or tetravalent Sn in r²SCAN is often half the real one."], "caution": "Some of these results are doubtful; see the notes after them.", "structure": {"cell": {"a": 3.49, "c": 18.682}, "sites": [["Hg", "3a", 0, 0, 0], ["Cd", "3b", 0, 0, 0.5], ["O", "6c", 0, 0, 0.1057]], "relaxed_in": "r²SCAN", "starting_structure": "a calculated one from the Materials Project"}, "values": {"has_imaginary_modes": null, "highest_frequency_cm-1": 724, "optical_frequencies_at_gamma_cm-1": [87, 87, 177, 217, 217, 298, 298, 599, 651], "highest_longitudinal_frequency_at_gamma_cm-1": 706, "frequencies_at_zone_boundary_cm-1": {"q = (0, 0, 3/2)": [-4, -4, 52, 52, 123, 158, 252, 252, 279, 279, 631, 724], "q = (1/2, 0, 1/2)": [54, 74, 83, 89, 99, 182, 285, 288, 324, 383, 612, 619], "q = (0, 1/2, 1)": [54, 54, 83, 101, 112, 185, 221, 328, 355, 364, 598, 643]}, "dispersion_cm-1": {"(ζ, 0, 0)": {"ζ = 0": [0, 0, 0, 87, 90, 177, 217, 217, 298, 372, 599, 651], "ζ = 1/8*": [-9, 20, 43, 88, 101, 169, 222, 243, 301, 375, 601, 647], "ζ = 3/8*": [48, 52, 74, 89, 124, 169, 248, 311, 320, 383, 608, 625], "ζ = 3/4": [50, 58, 63, 87, 132, 146, 267, 286, 288, 358, 607, 673], "ζ = 9/8*": [31, 46, 69, 70, 100, 165, 229, 279, 299, 302, 621, 701], "ζ = 3/2": [54, 54, 83, 101, 112, 185, 221, 328, 355, 364, 598, 643]}, "(ζ, ζ, 0)": {"ζ = 0": [0, 0, 0, 87, 90, 177, 217, 217, 298, 372, 599, 651], "ζ = 1/12*": [-8, 24, 47, 89, 104, 166, 226, 247, 303, 376, 602, 646], "ζ = 1/6*": [31, 47, 67, 98, 139, 143, 250, 289, 317, 380, 605, 633], "ζ = 1/4": [55, 64, 73, 106, 131, 160, 281, 313, 324, 378, 610, 619], "ζ = 1/3*": [60, 71, 77, 100, 151, 153, 296, 309, 342, 370, 605, 624], "ζ = 1/2": [54, 54, 83, 101, 112, 185, 221, 328, 355, 364, 598, 643]}, "(0, 0, ζ)": {"ζ = 0": [0, 0, 0, 87, 87, 196, 217, 217, 298, 298, 651, 706], "ζ = 3/8*": [2, 2, 39, 82, 82, 193, 222, 222, 296, 296, 647, 709], "ζ = 3/4*": [3, 3, 70, 70, 75, 183, 234, 234, 291, 291, 640, 716], "ζ = 9/8*": [-2, -2, 58, 58, 106, 169, 246, 246, 284, 284, 634, 721], "ζ = 3/2": [-4, -4, 52, 52, 123, 158, 252, 252, 279, 279, 631, 724]}}, "density_of_states": {"bin_width_cm-1": 40, "percent_of_modes": [3, 20, 14, 8, 5, 3, 6, 11, 8, 6, 0, 0, 0, 0, 1, 11, 4, 1, 0], "percent_imaginary": "<0.1"}, "mean_frequency_cm-1": null, "zero_point_energy_meV_per_atom": null, "vibrational_entropy_J_per_K_mol_atoms": null, "isochoric_heat_capacity_J_per_K_mol_atoms": null}, "ground_state": {"method": "r²SCAN", "program": "our DFT code", "energy_above_hull_meV_per_atom": 0, "magnetic_order": "none"}, "notes_on_the_results": {"notes": ["It isn't settled whether any mode is imaginary. The lowest calculated mode is 4i cm⁻¹ at q = (0, 0, 3/2). That mode's stiffness is within the calculation's noise of zero. It has 77% of its kinetic energy on Cd and 23% on O, and moves the atoms mostly perpendicular to c.", "The sums over the modes don't count as values, since they need every mode to be real, which is in doubt. With every imaginary mode taken as a real one of the same size, the sums over the zone give a mean frequency of 254 cm⁻¹, a zero-point energy of 47.3 meV per atom, and at 298 K an entropy of 30.6 and a heat capacity of 21.2 J/(K·mol of atoms). The lowest gap in the spectrum runs from 196 to 217 cm⁻¹."]}, "run_times": {"this_property": ["Our DFT code, r²SCAN single point, 7 runs (4 atoms, 864 k-points): 13 to 34 s each on 4 vCPUs (AMD EPYC), summing to 3.6 min.", "Our DFT code, r²SCAN single point, 27 runs: from 13 s (8 atoms, 432 k-points) to 49 s (16 atoms, 216 k-points) on 16 vCPUs (AMD EPYC), summing to 11 min.", "Our DFT code, r²SCAN DFPT permittivity and Born charges with their ground state (4 atoms, 432 k-points, 1,372-point k-mesh for the density and further k-points of its own for the field's response): 2.4 min on 4 vCPUs (AMD EPYC).", "phonopy, phonon spectrum and thermal properties from given force constants (4 atoms): 2 s on 4 vCPUs (Intel Xeon).", "phonopy, phonon density of states from given force constants (4 atoms): 2 s on 4 vCPUs (Intel Xeon).", "phonopy, phonon dispersion from given force constants (4 atoms): 1 s on 4 vCPUs (Intel Xeon).", "Together these used 3.4 vCPU-hours."]}}